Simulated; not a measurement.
{"formula": "Mg3PdAg2", "space_group": "P4/mmm", "property": "phonon-limited electrical resistivity", "method": {"name": "Harmonic phonons and their coupling to the electrons by linear response in r²SCAN, without spin–orbit coupling, and then the Boltzmann equation, whose result our own script scales to the converged plasma energy", "program": "dft", "known_error": "In our tests it gave 0.35 to 1.6 times the measured resistivities of 37 compounds, and typically 0.85 times."}, "notes": ["The mesh of phonons stands for a supercell 13 Å wide. The electrons' smearing of 0.4 eV, with which the phonons were calculated, can hide a weak charge-density wave. For the sums over the Fermi surface, the phonons and their coupling were interpolated onto a much denser mesh.", "The resistivity that is given without an axis is the inverse of the conductivity's mean over directions, the mean free path is a mean too, and the plasma energy a root mean square.", "In our tests on 20 superconductors, λ in r²SCAN was typically 1.5 times the value inferred from experiment."], "caution": "Some of these results are doubtful; see the notes after them.", "values": {"resistivity_300K_microohm_cm": 4.4, "resistivity_by_axis_300K_microohm_cm": {"a": 4.2, "c": 5.0}, "resistivity_rise_300K_percent_per_K": 0.35, "resistivity_77K_microohm_cm": 0.83, "resistivity_of_8nm_wire_along_best_of_three_axes_300K_microohm_cm": 13, "current_weighted_mean_free_path_300K_nm": 23, "drude_lifetime_300K_fs": 18, "electronic_thermal_conductivity_by_wiedemann_franz_300K_W_per_m_K": 170, "plasma_energy_eV": 7.9, "plasma_energy_by_axis_eV": {"a": 8.2, "c": 7.3}, "root_mean_square_fermi_speed_1e6_m_per_s": 1.17, "states_of_both_spins_at_fermi_level_per_eV_per_atom": 0.3, "electron_phonon_coupling_lambda": 0.23, "transport_electron_phonon_coupling": 0.24, "phonon_energy_below_which_half_of_the_transport_coupling_lies_meV": 10, "phonon_energy_below_which_half_of_the_resistivity_at_77K_lies_meV": 9.5}, "structure": {"cell": {"a": 3.225, "c": 9.96}, "sites": [["Mg", "1a", 0, 0, 0], ["Mg", "2g", 0, 0, 0.3472], ["Pd", "1d", 0.5, 0.5, 0.5], ["Ag", "2h", 0.5, 0.5, 0.1746]], "relaxed_in": "r²SCAN", "starting_structure": "a calculated one from the Alexandria database"}, "ground_state": {"method": "r²SCAN", "program": "dft", "energy_above_hull_meV_per_atom": 0, "magnetic_order": "none"}, "notes_on_the_results": {"notes": ["In μΩ cm, the resistivity is 1207 times the transport coupling, λ_tr, over the square of the plasma energy in eV, times 0.97 for how fully 300 K excites the phonons, and times 0.97 for the rest: the current favours the states that scatter least, and the bands change within kT of the Fermi level. The rise with temperature and the value at 77 K are by Ziman's formula, which at 77 K lay 10 to 80% above the full Boltzmann equation in our tests.", "The wire is a square one along a, the best of three directions at right angles, whose walls scatter every electron diffusely. Wires in other directions may differ: in our two tests on cubic metals, they gave up to 7% more in NiAl, and about twice as much in ReO₃.", "The mean free path isn't scaled to the converged plasma energy, and its convergence with the mesh for the Fermi surface wasn't checked. With an eighth of the points on the mesh for the Fermi surface, the resistivity comes out within 1%, and the wire's differs by 1%. The full mesh's density of states is within 3% of the converged one. The phonons' own mesh wasn't refined. At q = (0, 0, 0.5), q = (0.5, 0, 0.5) and q = (0.5, 0.5, 0.5) in the reciprocal axes of the cell that is given, where a distortion would double the primitive cell, the phonons are merely interpolated, so an instability there could be missed."]}, "run_times": {"this_property": ["r²SCAN single point, 2 runs (6 atoms): 6 s (100 k-points) and 12 s (864 k-points) on 4 vCPUs (Intel Xeon).", "r²SCAN relaxation (6 atoms, 384 k-points, 3 steps): 11 s on 4 vCPUs (Intel Xeon).", "r²SCAN DFPT electron–phonon coupling with its ground state, Boltzmann resistivity and Eliashberg equations (6 atoms, 432 k-points, 16-point q-mesh, 8,192-point fine k- and q-mesh): 18 min on 60 vCPUs (Intel Xeon).", "Together these used 18 vCPU-hours."]}}